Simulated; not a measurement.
{"formula": "LaScO3", "space_group": "Pnma", "property": "electronic permittivity and Born charges", "method": {"name": "HSE06 perturbation theory, with the ions held, on the structure from r²SCAN", "program": "dft", "known_error": "In our tests of HSE06 on 19 crystals without moments, the electronic permittivity was typically 2% from the measured one, and at worst 35% too low."}, "notes": ["The indices and the reflectance, at normal incidence, hold well below the gap and above the vibrations, and the polarisability is by Clausius and Mossotti's relation. A single permittivity is a mean over directions, and the single index and the reflectance follow from the mean electronic permittivity. The principal indices are listed lowest first, and the birefringence is their spread.", "Tensors have x along a and y in the plane of a and b, and a Born tensor is that of the atom at its site's listed position, with a row for each direction of the field. An element's sites are numbered in the structure's order.", "The structure's stability wasn't tested in HSE06.", "The remaining notes are on the crystal's structure and ground state.", "The gap in r²SCAN is typically 20 to 30% too narrow, by our tests."], "structure": {"cell": {"a": 5.795, "b": 8.097, "c": 5.678}, "sites": [["La", "4c", 0.0439, 0.25, 0.4891], ["Sc", "4a", 0, 0, 0], ["O", "4c", 0.4678, 0.25, 0.5979], ["O", "8d", 0.2041, 0.5521, 0.7042]], "relaxed_in": "r²SCAN", "starting_structure": "a measured one from the Crystallography Open Database"}, "values": {"electronic_permittivity": 4.3, "refractive_index": 2.07, "principal_refractive_indices": [2.056, 2.075, 2.093], "birefringence": 0.038, "reflectance_below_the_gap": 0.122, "electronic_polarisability_Å3_per_formula_unit": 8.33, "electronic_permittivity_tensor": [[4.3, 0, 0], [0, 4.23, 0], [0, 0, 4.38]], "born_charges_e": [{"site": "La", "mean": 4.12, "tensor": [[4.12, 0, 0.12], [0, 3.89, 0], [0.31, 0, 4.34]]}, {"site": "Sc", "mean": 3.9, "tensor": [[3.87, -0.16, 0.14], [-0.08, 3.89, 0.16], [0.08, 0.06, 3.93]]}, {"site": "O1", "mean": -2.69, "tensor": [[-2.24, 0, -0.3], [0, -3.12, 0], [-0.33, 0, -2.71]]}, {"site": "O2", "mean": -2.66, "tensor": [[-2.88, 0.17, 0.37], [0.21, -2.33, 0.03], [0.36, 0.02, -2.78]]}]}, "measured": ["Measured on LaScO3 (Pnma): refractive index 2.15 (film, ellipsometry at 400 nm)."], "ground_state": {"method": "r²SCAN", "program": "dft", "energy_above_hull_meV_per_atom": 0, "magnetic_order": "none"}, "notes_on_the_results": {"notes": ["The field's k-mesh was a little too coarse. So the response is corrected by two thirds of the change that r²SCAN shows from that mesh to a converged one, since HSE06's electronic permittivity changed by about that share in our tests. Uncorrected, its mean is 4.28."]}, "run_times": {"this_property": ["HSE06 single point (20 atoms, 12 k-points): 36 s on 16 vCPUs (AMD EPYC).", "HSE06 DFPT permittivity and Born charges with their ground state (20 atoms, 12 k-points): 4.4 min on 16 vCPUs (AMD EPYC).", "r²SCAN DFPT permittivity and Born charges with their ground state (20 atoms, 12 k-points): 1.7 min on 4 vCPUs (AMD EPYC).", "r²SCAN DFPT permittivity and Born charges with their ground state (20 atoms, 36 k-points, 144-point k-mesh for the field's response in a reduced basis): 2.5 min on 16 vCPUs (Intel Xeon).", "Together these used 2.1 vCPU-hours."]}}